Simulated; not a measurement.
{"fragment": "AlHI2", "formula": "AlHI2", "face": "Al₃Sc(111)", "about": "Part of a network of reactions for the thermal atomic layer deposition of Al3Sc on itself. The slab was cut from the crystal at rev-vdW-DF2's lattice (a = 4.094 Å), and is 7.3 Å thick, with its lowest 50% of atoms held and Al and Sc outermost. In rev-vdW-DF2 it had the lowest surface energy of 9 endings of 5 low-index faces that aren't polar, each in its smallest cell, at chemical potentials midway between those of the film's equilibria with its two neighbouring solids. In rev-vdW-DF2's tests of this slab with Cl, CO and an adatom, a finer k-mesh than the energies' moved an energy of adsorption by up to 0.03 eV (2.3%), a wider cell (where the site was the same) by 0.04 eV (2.8%), and more held layers by 0.11 eV (7.6%), where the percentages are of those energies' mean size.", "method": "Plane-wave PAW DFT. rev-vdW-DF2 made the structures and vibrations, from starts that learned potentials proposed, and r²SCAN+rVV10, optB88-vdW and RPBE are single points on those structures. optB88-vdW is close kin to rev-vdW-DF2, so their agreement shows little, and RPBE has no dispersion, so it binds large fragments too weakly. A star marks what is adsorbed. Each fragment is alone in its cell on a clean face, where a film that grows is crowded and rough. Energies are electronic, with no zero-point energy unless they say so. The slab is Al48Sc16, with its lowest 32 atoms held, in a cell of 1.16 nm² by 25 Å, with a dipole correction. Its k-mesh is 2×2 shifted for structures and 3×3 shifted for energies, which are extrapolated from a Gaussian smearing of 0.2 eV. Each energy had a search for lower electronic states. rev-vdW-DF2's also tested for a magnet, and the other methods have spin only where it found one. Free molecules and solids were relaxed in rev-vdW-DF2 too, in cells and meshes of their own, and each method has one cutoff for them and the slab. Atoms count as bonded within 1.22 times the sum of their covalent radii plus 0.1 Å, and hollows of different stacking aren't told apart. Wavenumbers are with the slab held still, so by the reduced mass the stretch of a bond to one of its atoms is too low, by up to about half where that atom is much the lighter.", "search": "The learned potential PET-MAD relaxed 112 starts, which were made by docking it at random sites. It then tried 64 changes to the lowest. Another learned potential relaxed 144 more starts. DFT relaxed 5 of the proposed structures.", "known_errors": ["Against 9 binding energies of H, O and small molecules on Ru, Rh and Ir, derived from measurements, the mean absolute error was 0.33 eV (29% of the mean size) in rev-vdW-DF2, 0.49 (43%) in r²SCAN+rVV10, 0.33 (29%) in optB88-vdW and 0.29 (25%) in RPBE. In rev-vdW-DF2, all of them were too strong. RPBE's error is mostly that of NH₃ and two alkanes, which it binds too weakly or not at all. In rev-vdW-DF2, 7 differences between them of over 0.2 eV (0.61 on average) were 25% off, and 100% had the right sign. So rev-vdW-DF2 missed our pass mark (0.2 eV and 25%, with differences under 50% off and 85% right in sign). Trends between faces are barely tested. No measured case had a halogen, a precursor or a large ligand, or was on Mo or a compound.", "In all 26 whole reactions that were checked against tabulated enthalpies (of metal halides, carbonyls and RuO₄), all four methods put the way from the gaseous precursor to the film too far uphill, by a mean 1.6 to 1.9 eV a molecule (47% to 57% of the mean size). Their spread doesn't show this error, and how it's shared among the steps is unknown.", "A random 75 early fragments were searched again, about three times as hard and from another seed. In rev-vdW-DF2 that found a state over 0.1 eV lower (3% of a mean formation energy) in 6 of them, by at most 0.8 eV. The larger ones among them had had about 50 to 65 starts on PET-MAD, where later ones have 112."], "first_starts_that_became_something_else_on_PET-MAD": {"AlI2* + H*": 19, "AlHI* + I*": 5, "AlH* + 2 I*": 1}, "adsorption_energy_eV": {"reaction": "AlHI2(g) → AlHI2*", "rev-vdW-DF2": -2.24, "r²SCAN+rVV10": -2.29, "optB88-vdW": -2.23, "RPBE": -1.23, "range": "1.06 eV, 53% of their mean size (0.06 eV without RPBE)", "signs": "agree"}, "formation_energy_eV": {"reaction": "Al(solid) + 2 HI(g) → AlHI2* + 0.5 H2(g)", "rev-vdW-DF2": -3.66, "r²SCAN+rVV10": -3.74, "optB88-vdW": -3.86, "RPBE": -2.68, "range": "1.18 eV, 34% of their mean size (0.20 eV without RPBE)", "signs": "agree"}, "desorption": {"about": "Whole, by detailed balance with an ideal gas, assuming that every collision sticks with no barrier, on 15 sites a nm². It may react sooner. The adsorbate's atoms vibrate harmonically on a rigid slab, with imaginary modes and those under 50 cm⁻¹ raised to that, which understates the entropy of what is loosely bound.", "°C": [200, 300, 400], "rev-vdW-DF2_zero_point_change_on_adsorbing_eV": 0.01, "free_energy_of_adsorption_at_10_Pa_eV": {"rev-vdW-DF2": [-0.94, -0.68, -0.43], "r²SCAN+rVV10": [-0.99, -0.73, -0.48], "optB88-vdW": [-0.93, -0.67, -0.42], "RPBE": [0.07, 0.33, 0.58]}, "log10_rate_constant_per_s": {"rev-vdW-DF2": [-6.3, -2.3, 0.4], "r²SCAN+rVV10": [-6.9, -2.8, 0.0], "optB88-vdW": [-6.2, -2.3, 0.5], "RPBE": [4.4, 6.5, 8.0], "range": [11.3, 9.3, 8.0], "range_without_RPBE": [0.7, 0.5, 0.5]}}, "in_rev-vdW-DF2": {"bonded": "Al to 2 Al and 1 Sc; I to 1 Al and 1 Sc; I to 1 Sc", "bonds_to_the_slab_Å": {"Al1–Al(s)": [2.65, 3.05], "Al1–Sc(s)": [3.08], "I3–Sc(s)": [3.04], "I3–Al(s)": [3.21], "I4–Sc(s)": [3.0]}, "own_bonds_Å": {"Al1–H2": 1.59, "Al1–I3": 2.83, "Al1–I4": 2.69}, "bader_charge_e": -0.89, "bader_charges_e": {"Al1": 1.13, "H2": -0.68, "I3": -0.66, "I4": -0.68}, "work_function_eV": {"clean": 4.43, "with_it": 4.67}, "d_band_centre_of_the_bonded_atoms_when_clean_eV": 1.95, "largest_move_of_a_slab_atom_Å": 0.21, "wavenumbers_cm-1": "22 26 40 47 67 78 151 205 239 455 514 1848", "poses_and_their_eV_above_it_on_the_structures_mesh": [["Al to 2 Al and 1 Sc; I to 1 Al and 1 Sc; I to 1 Sc", 0.0], ["Al to 2 Al and 1 Sc; I to 1 Sc; I to 1 Al and 1 Sc", 0.0], ["Al to 2 Al and 1 Sc; H to 1 Al; I to 1 Sc (×2)", 0.2]], "structure_Å": "Al1 0.00 0.00 2.23; H2 -0.73 -0.57 3.52; I3 -0.80 2.70 2.54; I4 2.60 -0.33 2.84; Sc(s) 1.93 -0.75 -0.05; Al(s) -1.01 -0.81 -0.08; Al(s) 0.58 1.75 -0.20; Sc(s) -0.97 4.19 -0.10"}, "doubts": ["Some of these results are doubtful; see the notes after them."], "notes_on_the_results": {"doubts": ["In DFT 1 of its 5 starts didn't stay whole, and the lowest of those became AlHI* + I*, so this minimum may be a high and short-lived one, whose energy is no guide to how strongly the face binds it."]}, "run_times": ["a search for a fragment's poses with the learned potential PET-MAD (68 atoms): 377 s on 16 vCPUs (AMD EPYC).", "relaxations with a learned potential, and not DFT (68 atoms): 22 s on one shared H100.", "rev-vdW-DF2 relaxation of a slab, 6 runs (64 to 68 atoms): 17 to 86 s each on 16 vCPUs (AMD EPYC).", "rev-vdW-DF2 single point on a slab, with a search for lower electronic states, 3 runs (64 to 68 atoms): 14 to 212 s each on 16 vCPUs (AMD EPYC).", "r²SCAN+rVV10 single point on a slab, with a search for lower electronic states, 2 runs (64 to 68 atoms): 59 to 97 s each on 16 vCPUs (AMD EPYC).", "optB88-vdW single point on a slab, with a search for lower electronic states, 2 runs (64 to 68 atoms): 23 to 36 s each on 16 vCPUs (AMD EPYC).", "RPBE single point on a slab, with a search for lower electronic states, 2 runs (64 to 68 atoms): 12 to 35 s each on 16 vCPUs (AMD EPYC).", "rev-vdW-DF2 force constants of an adsorbate by finite differences in the DFT code (68 atoms): 292 s on 16 vCPUs (Intel Xeon)."]}